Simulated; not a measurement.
{"reaction": "[BCl2(OMe)]2 → 2 BCl2(OMe)", "what": "Splitting the dimer of dichloro(methoxy)borane, in the gas", "ligands": {"OMe": "methoxo"}, "about": "Each species is calculated as one uncharged molecule in vacuum, in its lowest form found, whatever its form in a real solid, liquid or vapour. Molecules are chosen to fill series, and some have never been made.", "series": ["Splitting the dimer of MCl2(OMe), in the gas", "Splitting the dimer of B(OMe)Z2, in the gas", "Splitting the dimer of BCl2Z, in the gas"], "method": {"program": "The DFT code, in Gaussian basis sets, with all electrons and scalar relativity (X2C).", "structures": "Shapes, conformers and spins were searched with the learned potential OrbMol-v2. The lowest few of each spin were then relaxed in PBE0-D3(BJ), which also gave the harmonic vibrations. That used x2c-TZVPPall on C and H, and the energies' basis on other atoms.", "energies": "Single points on those structures, each with a search for lower electronic states, in x2c-TZVPPall (quadruple zeta from K on) with added diffuse functions, and with no counterpoise correction. Open shells are unrestricted, and so is a singlet where that lowers it. Each species has the spin that is lowest in ωB97M-V, which is the main method. ωB97M(2) is a double hybrid.", "CCSD(T)": "On restricted Hartree–Fock orbitals, in x2c-TZVPPall, plus MP2's change on going to x2c-QZVPPall with added diffuse functions. Hf to Hg instead have cc-pwCVTZ-PP and cc-pwCVQZ-PP, with core potentials. The valence is correlated, with any shells just under it, and the rest is frozen. It isn't extrapolated to a complete basis.", "thermal_terms": "An ideal gas at 1 bar, of rigid rotors with PBE0-D3(BJ)'s unscaled harmonic vibrations. The entropy of modes under about 100 cm⁻¹ is damped by Grimme's formula. Only one conformer counts, so entropies and free energies of floppy molecules are rough. All the methods share these terms, and the spin–orbit shift.", "charges_and_bond_orders": "Intrinsic charges and spin populations come from the DFT code's own form of intrinsic atomic orbitals, and bond orders are Wiberg–Mayer indices in similar orbitals.", "spin_orbit_coupling": "Only degenerate radicals' first-order lowering is counted, from their PBE0 orbitals, or for a free atom from the DFT code's built-in PBE atom."}, "check_against_measurements": "This reaction counts as unchecked, as the check had too few cases like it. On 20 measured enthalpies of splitting dimers (halides of Li, Na, K, Al, Ga, In, Sn and Fe, and Al2Me6), ωB97M-V is off by a mean of 5 kJ/mol (3.1%), and passes the marks that were set beforehand.", "check_of_the_search": "Of 139 random reactions that were searched again, with 2.5 times the effort and other random starts, 0 of 263 species and 2 of 32 saddles came out over 4 kJ/mol lower. The largest fall in a barrier was 41 kJ/mol (13%). The reaction enthalpies moved by a mean of 0.1 kJ/mol (0.04%). That leaves out 1 whose repeat hadn't ended.", "products_less_reactants": {"enthalpy_at_298_K_kJ_per_mol": {"ωB97M-V": 39.4, "PBE0-D3(BJ)": 36.1, "r²SCAN-D4": 28.3, "ωB97M(2)": 38.6, "CCSD(T)": 40.2}, "agreement": "The 5 values agree on its sign. They span 12 kJ/mol, or 30% of ωB97M-V's.", "its_parts_kJ_per_mol": {"ωB97M-V electronic energy": 44.6, "spin–orbit shift": 0.0, "PBE0-D3(BJ) zero-point energy": -7.1, "heating to 298 K": 1.9}, "PBE0-D3(BJ)_entropy_at_298_K_J_per_mol_K": 213, "ωB97M-V_Gibbs_energy_at_1_bar_kJ_per_mol": {"298 K": -24, "500 K": -67, "700 K": -109}, "D3(BJ)_dispersion's_part_of_PBE0's_value_kJ_per_mol": 24.0}, "ceilings_on_the_rate": {"method": "A rough ceiling, as no path was searched: the equilibrium constant, times the rate at which the two products would rejoin if every collision of hard spheres 5 Å across did so, and at most kT/h. A barrier to rejoining, a change of spin or the need to line up makes the real rate lower, perhaps by powers of ten. It's the forward rate alone, in the high-pressure limit, so a small molecule at a reactor's pressure can be far slower, and a surface far faster. The rates aren't checked against measurements, and an error of 10 kJ/mol changes one 8-fold at 300 °C. The methods share their entropies, whose error can be tenfold too, and isn't in the spread.", "200 °C": "In every method it's at the cap that kT/h sets, 10^13.0 per s, so the energies don't limit it.", "300 °C": "In every method it's at the cap that kT/h sets, 10^13.1 per s, so the energies don't limit it.", "400 °C": "In every method it's at the cap that kT/h sets, 10^13.1 per s, so the energies don't limit it."}, "species": [{"species": "[BCl2(OMe)]2", "name": "dichloro(methoxy)borane dimer", "formula": "C2H6B2Cl4O2", "spin": "singlet", "starts_relaxed": {"by the learned potential": 64, "by DFT, until clearly higher": 4}, "in_PBE0-D3(BJ)": {"bonds_to_the_centre": [{"ligand": "Cl", "count": 2, "distances_Å": {"B–Cl": 1.793}, "bond_order": 1.05, "relaxed_force_constant_N_per_m": 286, "ligand's_intrinsic_charge_e": -0.16}, {"ligand": "Cl", "count": 2, "distances_Å": {"B–Cl": 1.806}, "bond_order": 1.03, "relaxed_force_constant_N_per_m": 265, "ligand's_intrinsic_charge_e": -0.17}, {"ligand": "OMe", "count": 2, "binds": "bridging", "distances_Å": {"B–O": [1.52, 1.52]}, "sum_of_those_bonds'_orders": 1.36, "ligand's_intrinsic_charge_e": -0.01}], "angles_degrees": {"Cl–B–Cl": [114], "Cl–B–O": [113], "O–B–O": [86]}, "distance_between_the_centres_Å": 2.198, "bond_order_between_the_centres": 0.03, "centre's_charge_e": {"intrinsic": 0.34, "Bader": 2.2}, "dipole_moment_D": 0.87, "highest_filled_level_eV": -8.5, "orbital_gap_eV": 8.18, "zero_point_energy_kJ_per_mol": 267.9, "entropy_at_298_K_J_per_mol_K": 455, "strongest_harmonic_infrared_bands_[cm⁻¹,km/mol]": [[874, 818], [899, 551], [971, 51], [1097, 453], [1236, 56]], "atoms_Å": "B 0.000 0.000 0.000; Cl 1.005 1.468 -0.220; Cl 0.023 -0.678 1.673; C -2.571 0.541 0.141; O -1.400 0.141 -0.573; H -2.807 -0.197 0.904; H -2.360 1.509 0.587; H -3.377 0.624 -0.583; B -1.249 -1.103 -1.433; Cl -1.569 -0.803 -3.171; Cl -2.094 -2.547 -0.755; C 1.123 -2.157 -1.002; O 0.227 -1.048 -1.077; H 0.801 -2.838 -0.216; H 1.111 -2.648 -1.972; H 2.112 -1.759 -0.790"}}, {"species": "BCl2(OMe)", "name": "dichloro(methoxy)borane", "formula": "CH3BCl2O", "spin": "singlet", "starts_relaxed": {"by the learned potential": 24, "by DFT, until clearly higher": 3}, "in_PBE0-D3(BJ)": {"bonds_to_the_centre": [{"ligand": "Cl", "count": 1, "distances_Å": {"B–Cl": 1.762}, "bond_order": 1.13, "relaxed_force_constant_N_per_m": 328, "ligand's_intrinsic_charge_e": -0.12}, {"ligand": "Cl", "count": 1, "distances_Å": {"B–Cl": 1.751}, "bond_order": 1.16, "relaxed_force_constant_N_per_m": 352, "ligand's_intrinsic_charge_e": -0.09}, {"ligand": "OMe", "count": 1, "distances_Å": {"B–O": 1.332}, "bond_order": 1.2, "relaxed_force_constant_N_per_m": 689, "ligand's_intrinsic_charge_e": -0.14}], "angles_degrees": {"Cl–B–Cl": [119], "Cl–B–O": [118, 122]}, "centre's_charge_e": {"intrinsic": 0.35, "Bader": 2.18}, "dipole_moment_D": 2.35, "highest_filled_level_eV": -8.94, "orbital_gap_eV": 8.55, "zero_point_energy_kJ_per_mol": 130.4, "entropy_at_298_K_J_per_mol_K": 334, "strongest_harmonic_infrared_bands_[cm⁻¹,km/mol]": [[979, 396], [1037, 29], [1384, 443], [1509, 131], [3060, 31]], "atoms_Å": "B 0.000 0.000 0.000; Cl -1.330 0.581 -0.998; Cl 1.635 0.502 -0.376; C -1.466 -1.287 1.441; O -0.189 -0.813 1.038; H -1.931 -1.864 0.641; H -1.308 -1.924 2.309; H -2.118 -0.456 1.708"}}], "notes_on_the_results": {"remarks": ["The dimer is bridged by 2 OMe."]}, "run_times": ["search over shapes, conformers and spins, with the learned potential OrbMol-v2, 2 runs (8 to 16 atoms): 35 to 209 s each on 4 vCPUs (AMD EPYC).", "PBE0-D3(BJ) relaxations and vibrations, in the DFT code (16 atoms): 339 s on 8 vCPUs (AMD EPYC).", "single points in four functionals, with PBE0's charges and bond orders, in the DFT code (16 atoms): 124 s on 8 vCPUs (AMD EPYC).", "PBE0-D3(BJ) relaxations and vibrations, in the DFT code (8 atoms): 177 s on 4 vCPUs (AMD EPYC).", "single points in four functionals, with PBE0's charges and bond orders, in the DFT code (8 atoms): 50 s on 4 vCPUs (AMD EPYC).", "CCSD(T) in a triple-zeta basis, and MP2 in a quadruple-zeta one, in the DFT code (16 atoms): 528 s on 16 vCPUs (AMD EPYC).", "CCSD(T) in a triple-zeta basis, and MP2 in a quadruple-zeta one, in the DFT code (8 atoms): 30 s on 8 vCPUs (AMD EPYC)."]}